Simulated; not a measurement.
{"what": "Decomposition of Co(CO)3(NO) in the gas", "formula": "CoC3NO4", "about": "The first step by which one uncharged molecule falls into two, in the gas, which competes with atomic layer deposition. Routes of several steps, chains of radicals, reactions between molecules and those on surfaces weren't searched, and any of them can be far faster. The molecule is a precursor, a co-reactant or a possible by-product of a cycle that deposits a conductor, and may never have been made. Formulas show which atoms are joined, and no multiple bonds.", "method": {"program": "The DFT code, in Gaussian basis sets, with all electrons and scalar relativity (X2C), but for the values that are marked as in plane waves.", "search": "The learned potential OrbMol-v2 searched each species' shapes, conformers and spins. It also ranked the breaking of every bond outside a ring, and the usual eliminations, in which an atom or group moves through a ring of up to six to another that then leaves. It sought the saddles of up to six with low products. DFT followed the loss of each ligand from a metal, and what the potential found likeliest of the rest. Retro-ene steps, those that break two bonds of a ring, and most within one alkyl group weren't searched.", "structures": "The lowest few forms of each low spin, and the saddles, were relaxed in PBE0-D3(BJ), which also gave the harmonic vibrations. That used x2c-TZVPPall on C and H, and the energies' basis on other atoms.", "energies": "Single points on those structures, each with a search for lower electronic states, in x2c-TZVPPall (quadruple zeta from K on) with added diffuse functions, and with no counterpoise correction. Open shells are unrestricted, and so is a singlet where that lowers it. Each species has the spin that is lowest in ωB97M-V, which is the main method, and a saddle has the molecule's. ωB97M(2) is a double hybrid, which can fail badly for a partly filled d shell.", "CCSD(T)": "On restricted Hartree–Fock orbitals, in x2c-TZVPPall, plus MP2's change on going to x2c-QZVPPall with added diffuse functions. Hf to Hg instead have cc-pwCVTZ-PP and cc-pwCVQZ-PP, with core potentials. The valence is correlated, with any shells just under it. It isn't extrapolated to a complete basis.", "plane_waves": "Four functionals that are used on metals' surfaces are shown for comparison, and enter no rate. They are PAW single points on the same structures and spins, with 10 Å or more between periodic images, and cutoffs centred on 510 or 570 eV. RPBE has no dispersion, and optB88-vdW is close kin to rev-vdW-DF2, so their agreement shows little.", "thermal_terms": "An ideal gas of rigid rotors with unscaled harmonic vibrations, in one conformer. The entropy of modes under about 100 cm⁻¹ is damped by Grimme's formula. All the methods share these terms, and the spin–orbit shift.", "charges_and_bond_orders": "Intrinsic charges come from the DFT code's own form of intrinsic atomic orbitals, and bond orders are Wiberg–Mayer indices in similar orbitals.", "rates": "A channel with a saddle has transition-state theory's rate, with no tunnelling. One without is a rough ceiling, as no path was calculated: the equilibrium constant, times the rate at which its products would rejoin at every collision of hard spheres 5 Å across. That ceiling and kT/h cap every channel. A barrier to rejoining, a change of spin or the need to line up can make the real rate lower by powers of ten. Each is then slowed to 100 Pa of N2 by Lindemann and Hinshelwood's formula, with strong collisions and harmonic states. They're forward rates alone, and an error of 10 kJ/mol changes one 8-fold at 300 °C. The shared entropies' error can be tenfold too, and isn't in the spread."}, "check_against_measurements": "On 25 measured binding enthalpies of neutral ligands (mostly CO on transition metals, and amines and ethers on group 13), ωB97M-V is off by a mean of 13 kJ/mol (12%), and misses the marks that were set beforehand. Against 5 measured rates of silanes' and aluminium alkyls' eliminations at high pressure, the rates were off by a mean factor of 18.1 in ωB97M-V, 19.8 in PBE0-D3(BJ) and 86.0 in r²SCAN-D4. As free-energy barriers, in ωB97M-V, 8 differences between them of over 0.2 eV (0.68 on average) were 29% off, and 100% had the right sign. So ωB97M-V missed our pass mark (tenfold, with differences under 50% off and 85% right in sign). No transition metal's rate was checked, nor the slowing at low pressure.", "searched": {"starts_of_the_molecule": 20, "channels_ranked_by_the_learned_potential": 5, "saddles_sought": 0, "saddles_that_it_found": 0}, "doubts": ["Some of these results are doubtful; see the notes after them."], "channels": [{"reaction": "Co(CO)3(NO) → Co(CO)2(NO) + CO", "how": "a ligand leaves the metal", "products_less_the_molecule": {"enthalpy_at_298_K_kJ_per_mol": {"ωB97M-V": 116.7, "PBE0-D3(BJ)": 143.3, "r²SCAN-D4": 189.6, "ωB97M(2)": 267.2}, "agreement": "They agree on its sign, and span 151 kJ/mol, or 129% of ωB97M-V's.", "the_same_in_plane_waves": {"rev-vdW-DF2": 170.8, "r²SCAN+rVV10": 191.2, "optB88-vdW": 164.8, "RPBE": 142.3}, "PBE0-D3(BJ)_entropy_at_298_K_and_1_bar_J_per_mol_K": 167}, "ceiling_on_the_forward_rate_at_300_°C": {"log10_per_s_in_100_Pa_of_N2": {"ωB97M-V": 4.5, "PBE0-D3(BJ)": 3.2, "r²SCAN-D4": 0.6, "ωB97M(2)": -5.6}, "in_ωB97M-V": {"at_high_pressure": {"log10_per_s": 8.1, "Arrhenius_energy_kJ_per_mol": 116, "log10_of_the_prefactor_per_s": 18.6}, "log10_of_the_share_of_10_Pa_of_this_reactant_that_this_step_alone_would_split_at_equilibrium": 0.0}}}, {"reaction": "Co(CO)3(NO) → Co(CO)3 + NO", "how": "a ligand leaves the metal", "products_less_the_molecule": {"enthalpy_at_298_K_kJ_per_mol": {"ωB97M-V": 151.3, "PBE0-D3(BJ)": 180.5, "r²SCAN-D4": 264.6, "ωB97M(2)": 322.6, "CCSD(T)": 246.4}, "agreement": "They agree on its sign, and span 171 kJ/mol, or 113% of ωB97M-V's.", "the_same_in_plane_waves": {"rev-vdW-DF2": 304.6, "r²SCAN+rVV10": 266.0, "optB88-vdW": 292.4, "RPBE": 253.7}, "spin–orbit_shift_within_those_kJ_per_mol (only degenerate radicals' and atoms' first-order lowering)": -0.7, "PBE0-D3(BJ)_entropy_at_298_K_and_1_bar_J_per_mol_K": 171}, "ceiling_on_the_forward_rate_at_300_°C": {"log10_per_s_in_100_Pa_of_N2": {"ωB97M-V": 2.8, "PBE0-D3(BJ)": 1.2, "r²SCAN-D4": -5.2, "ωB97M(2)": -10.5, "CCSD(T)": -3.6}, "in_ωB97M-V": {"at_high_pressure": {"log10_per_s": 5.1, "Arrhenius_energy_kJ_per_mol": 151, "log10_of_the_prefactor_per_s": 18.9}, "log10_of_the_share_of_10_Pa_of_this_reactant_that_this_step_alone_would_split_at_equilibrium": -0.4}}}], "these_channels_together": {"conditions": "10 Pa of the vapour in 100 Pa of N2. In ωB97M-V at 300 °C the fastest is Co(CO)3(NO) → Co(CO)2(NO) + CO, which has only a ceiling. It's for single molecules, with no oligomer counted.", "fastest_of_them_at_300_°C": "the same in every method", "log10_of_the_ceiling_on_the_forward_rate_per_s": {"100 °C": {"ωB97M-V": 0.6, "PBE0-D3(BJ)": -2.0, "r²SCAN-D4": -7.8, "ωB97M(2)": -18.7}, "200 °C": {"ωB97M-V": 3.1, "PBE0-D3(BJ)": 1.3, "r²SCAN-D4": -2.4, "ωB97M(2)": -10.8}, "300 °C": {"ωB97M-V": 4.5, "PBE0-D3(BJ)": 3.2, "r²SCAN-D4": 0.6, "ωB97M(2)": -5.6}, "400 °C": {"ωB97M-V": 5.4, "PBE0-D3(BJ)": 4.4, "r²SCAN-D4": 2.5, "ωB97M(2)": -2.1}}, "spread_across_methods_in_powers_of_ten": {"100 °C": 19.2, "200 °C": 13.8, "300 °C": 10.1, "400 °C": 7.5}, "°C_at_which_the_ceiling_on_the_forward_rate_reaches_0.01_per_s": {"ωB97M-V": 40, "PBE0-D3(BJ)": 100, "r²SCAN-D4": 210, "ωB97M(2)": 405}, "°C_at_which_Co(CO)3(NO) → Co(CO)2(NO) + CO_alone_would_split_1%_of_10_Pa_of_its_reactant_at_equilibrium": {"ωB97M-V": 90, "PBE0-D3(BJ)": 170, "r²SCAN-D4": 315, "ωB97M(2)": 555}}, "species": [{"species": "Co(CO)3(NO)", "spin_in_ωB97M-V": "broken-symmetry singlet", "spins_relaxed_in_DFT": ["singlet", "triplet"], "other_low_spins'_electronic_energies_over_it_kJ_per_mol": {"triplet": {"ωB97M-V": 85.3, "PBE0-D3(BJ)": 92.2, "r²SCAN-D4": 136.0, "ωB97M(2)": 185.9}}, "in_PBE0-D3(BJ)": {"ligands": [{"ligand": "CO", "count": 3, "distances_Å": {"Co–C": [1.802]}, "summed_bond_order": 0.66, "intrinsic_charge_e": -0.15}, {"ligand": "NO", "count": 1, "distances_Å": {"Co–N": [1.649]}, "summed_bond_order": 1.01, "intrinsic_charge_e": -0.24}], "centre's_charge_e": {"intrinsic": 0.7, "Bader": 0.7}, "dipole_moment_D": 0.16, "highest_filled_level_eV": -7.12, "orbital_gap_eV": 5.08, "zero_point_energy_kJ_per_mol": 85.8, "entropy_at_298_K_J_per_mol_K": 400, "atoms_Å": "Co 0.000 0.000 0.000; C 0.908 1.401 0.679; O 1.498 2.280 1.086; C -0.090 -1.113 1.414; O -0.137 -1.833 2.289; C -1.682 0.642 -0.083; O -2.742 1.037 -0.163; N 0.597 -0.645 -1.395; O 1.013 -1.095 -2.367"}}, {"species": "Co(CO)2(NO)", "spin_in_ωB97M-V": "broken-symmetry singlet", "spins_relaxed_in_DFT": ["singlet", "triplet"], "other_low_spins'_electronic_energies_over_it_kJ_per_mol": {"triplet": {"ωB97M-V": 32.7, "PBE0-D3(BJ)": 23.7, "r²SCAN-D4": 39.2, "ωB97M(2)": 55.7}}, "in_PBE0-D3(BJ)": {"ligands": [{"ligand": "CO", "count": 2, "distances_Å": {"Co–C": [1.808]}, "summed_bond_order": 0.74, "intrinsic_charge_e": -0.16}, {"ligand": "NO", "count": 1, "distances_Å": {"Co–N": [1.682]}, "summed_bond_order": 0.94, "intrinsic_charge_e": -0.35}], "centre's_charge_e": {"intrinsic": 0.67, "Bader": 0.75}, "atoms_Å": "Co 0.000 0.000 0.000; C -1.523 0.201 -0.953; O -2.517 0.238 -1.500; C 1.135 -1.022 -0.968; O 1.804 -1.750 -1.524; N -0.045 -0.119 1.677; O -0.116 -0.286 2.826"}}, {"species": "CO", "spin_in_ωB97M-V": "singlet", "in_PBE0-D3(BJ)": {"bond_lengths_Å": {"C–O": [1.12]}, "atoms_Å": "C 0.000 0.000 0.000; O -1.112 0.001 -0.160"}}, {"species": "Co(CO)3", "spin_in_ωB97M-V": "doublet", "spins_relaxed_in_DFT": ["doublet"], "in_PBE0-D3(BJ)": {"ligands": [{"ligand": "CO", "count": 3, "distances_Å": {"Co–C": [1.806]}, "summed_bond_order": 0.74, "intrinsic_charge_e": -0.21}], "centre's_charge_e": {"intrinsic": 0.63, "Bader": 0.65}, "atoms_Å": "Co 0.000 0.000 0.000; C 0.622 1.203 -1.194; O 1.015 1.961 -1.947; C 1.030 -0.500 1.397; O 1.680 -0.814 2.277; C -1.651 -0.702 -0.204; O -2.692 -1.144 -0.332"}}, {"species": "NO", "spin_in_ωB97M-V": "doublet", "in_PBE0-D3(BJ)": {"bond_lengths_Å": {"N–O": [1.14]}, "atoms_Å": "N 0.000 0.000 0.000; O 0.820 0.789 -0.053"}}], "relaxed_again_in_plane_waves": {"method": "From the same search, relaxed in rev-vdW-DF2 with the spin held, and with vibrations by finite differences. Its entropy is harmonic, at 1 bar, with softer modes raised to 50 cm⁻¹.", "species": [{"species": "Co(CO)3(NO)", "in_rev-vdW-DF2": {"spin": "singlet", "entropy_at_298_K_J_per_mol_K": 418, "wavenumbers_cm⁻¹_(imaginary_as_negative)": "57 57 72 75 80 298 299 325 435 480 484 496 514 516 601 603 635 1847 2018 2021 2081", "unsettled_with_a_force_of_eV_per_Å": 0.099}}]}, "notes_on_the_results": {"doubts": ["The energy of Co(CO)3(NO) → Co(CO)2(NO) + CO by ωB97M(2) lies 78 kJ/mol outside the other functionals' 125 to 198 (all electronic). Either side may be wrong.", "CCSD(T)'s energy of Co(CO)3(NO) → Co(CO)2(NO) + CO isn't given, as its restricted orbitals can't hold opposed spins.", "ωB97M-V's energy of Co(CO)3(NO) → Co(CO)3 + NO is 95 kJ/mol below CCSD(T)'s 255 (both electronic), so the main value is unsure.", "The energy of Co(CO)3(NO) → Co(CO)3 + NO by ωB97M(2) lies 58 kJ/mol outside the other functionals' 160 to 273 (all electronic). Either side may be wrong.", "In ωB97M-V, Co(CO)3(NO) is a mixture of spins (⟨S²⟩ is 0.51, against 0.00 for a pure singlet), and its energy isn't corrected for that.", "CCSD(T) is unsure for Co(CO)3(NO), whose T1 diagnostic is 0.048.", "The DFT code warned of Co(CO)3(NO) in r²SCAN-D4 (changed spin), so that method's value is less sure.", "The DFT code warned of Co(CO)3(NO) in CCSD(T) (failed full ci check, reference not lowest), so that method's value is less sure.", "In ωB97M-V, Co(CO)2(NO) is a mixture of spins (⟨S²⟩ is 1.05, against 0.00 for a pure singlet), and its energy isn't corrected for that.", "CCSD(T) is unsure for Co(CO)2(NO), whose T1 diagnostic is 0.053.", "The DFT code warned of Co(CO)2(NO) in r²SCAN-D4 (changed spin), so that method's value is less sure.", "The DFT code warned of Co(CO)2(NO) in CCSD(T) (failed full ci check, reference not lowest), so that method's value is less sure."]}, "run_times": ["search over shapes, conformers and spins, with the learned potential OrbMol-v2, 7 runs (2 to 9 atoms): 8 to 52 s each on 4 vCPUs (AMD EPYC, Intel Xeon).", "rev-vdW-DF2 relaxations and vibrations in plane waves, in the DFT code (9 atoms): 1,058 s on 8 vCPUs (AMD EPYC).", "single points in four functionals in plane waves, in the DFT code, 10 runs (2 to 9 atoms): 39 to 295 s each on 8 vCPUs (AMD EPYC, Intel Xeon).", "PBE0-D3(BJ) relaxations and vibrations, in the DFT code, 7 runs (2 to 9 atoms): 9 to 3,121 s each on 4 vCPUs (AMD EPYC, Intel Xeon).", "single points in four functionals, with PBE0's charges and bond orders, in the DFT code, 7 runs (2 to 9 atoms): 5 to 348 s each on 4 vCPUs (AMD EPYC, Intel Xeon).", "survey of the ways to fall apart, with the learned potential OrbMol-v2 (9 atoms): 29 s on 4 vCPUs (AMD EPYC).", "CCSD(T) in a triple-zeta basis, and MP2 in a quadruple-zeta one, in the DFT code, 3 runs (7 to 9 atoms): 499 to 866 s each on 16 vCPUs (AMD EPYC, Intel Xeon).", "CCSD(T) in a triple-zeta basis, and MP2 in a quadruple-zeta one, in the DFT code, 2 runs (7 atoms): 182 to 183 s each on 8 vCPUs (AMD EPYC).", "CCSD(T) in a triple-zeta basis, and MP2 in a quadruple-zeta one, in the DFT code, 2 runs (2 atoms): 4 to 5 s each on 4 vCPUs (AMD EPYC).", "CCSD(T) in a triple-zeta basis, and MP2 in a quadruple-zeta one, in the DFT code, in which at least one calculation stopped for want of memory (7 atoms): 552 s on 8 vCPUs (AMD EPYC)."]}